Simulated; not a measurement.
{"formula": "YCo2", "space_group": "Fd-3m", "property": "magnetocrystalline anisotropy and orbital moments", "method": {"name": "r²SCAN with spin–orbit coupling, by second variation with a local stand-in for r²SCAN's exchange–correlation kernel in the spins' response", "program": "dft", "known_error": "We haven't tested its orbital moments against measurements."}, "notes": ["Orbital moments are means over a site's atoms, within atomic spheres, in second variation, and positive where parallel to the atom's spin.", "The finest k-mesh has 432 points, with 62 empty bands and a smearing of 0.1 eV.", "The remaining notes are on the crystal's structure and ground state.", "r²SCAN puts the magnetic metals Cr, Fe and Co too low in energy beside many of their compounds, so one that has been made can seem unstable, most of all where that element is among its competing phases.", "r²SCAN can give a metal moments that are too large, or that the real one lacks, and can choose the wrong order."], "structure": {"origin_choice": 2, "cell": {"a": 7.173}, "sites": [["Y", "8a", 0.125, 0.125, 0.125], ["Co", "16d", 0.5, 0.5, 0.5]], "relaxed_in": "r²SCAN", "starting_structure": "a measured one from the Crystallography Open Database"}, "values": {"anisotropy_constant_MJ_per_m3": null, "spin_magnetisation_T": 0.51, "orbital_moments_μB": {"spins along a": {"Y": -0.009, "Co": 0.08}}}, "measured": ["Measured on YCo2 (amorphous): saturation moment per atom 1.07 μB (per Co atom, extrapolated to 0 K).", "Measured on YCo2 (amorphous): saturation moment per atom 1.07 μB (approximate, moment per Co atom)."], "ground_state": {"method": "r²SCAN", "program": "dft", "energy_above_hull_meV_per_atom": 51, "magnetic_order": "ferromagnetic"}, "notes_on_the_results": {"notes": ["Spin–orbit coupling is added to the collinear state by second variation. In r²SCAN the spin moments within atomic spheres are Y −0.33, Co 1.47 μB.", "The crystal and its order are cubic, so to second order in the coupling no direction is favoured. The fourth-order constant that is left isn't calculated. In a metal it is usually some hundredths of a MJ/m³, but can be much more where an atom has a large orbital moment."]}, "run_times": {"this_property": ["r²SCAN single point with force-theorem magnetic anisotropy (6 atoms, 432 k-points, spin-polarised): 16 s on 4 vCPUs (AMD EPYC)."]}}